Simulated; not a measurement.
{"formula": "Y4TiO4Se4", "space_group": "C2/m", "property": "relaxed structure and formation energy", "method": {"name": "r²SCAN", "program": "dft", "known_error": "On compounds other than oxides and halides in our tests, it missed measured formation enthalpies by 0.06 eV per atom and volumes by 1.6% on average. Its competing phases and elements may have used one too. Put on one zero, their energies agreed within 0.13 meV per atom in nine of ten, but about one magnetic run in fifty ended in another state."}, "notes": ["The hull is built from a list of measured and predicted phases of these elements, in the same method. Most of those were relaxed by a learned potential and then loosely by DFT, which in a few left the potential's cell as it was.", "In our tests the cohesive energies of 22 transition metals missed by 0.4 eV per atom on average, and a compound carries its elements' errors in proportion.", "A label such as Y1 counts that element's sites, in the structure's order.", "Our list of phases has no other structure of this formula, so none was compared."], "caution": "Some of these results are doubtful; see the notes after them.", "structure": {"cell": {"a": 15.686, "b": 3.719, "c": 9.623, "beta": 117.78}, "sites": [["Y", "4i", 0.2227, 0, 0.3284], ["Y", "4i", 0.4745, 0, 0.6688], ["Ti", "2a", 0, 0, 0], ["O", "4i", 0.0519, 0, 0.2223], ["O", "4i", 0.3173, 0, 0.59], ["Se", "4i", 0.1162, 0, 0.6332], ["Se", "4i", 0.3774, 0, 0.9837]], "relaxed_in": "r²SCAN", "before_relaxation": {"source": "a guess, made by putting other elements into another crystal's structure, and relaxing or resizing it with learned potentials", "space_group": "C2/m", "cell": {"a": 15.699, "b": 3.718, "c": 9.633, "beta": 117.95}, "sites": [["Y", "4i", 0.2229, 0, 0.3284], ["Y", "4i", 0.4746, 0, 0.669], ["Ti", "2a", 0, 0, 0], ["O", "4i", 0.0523, 0, 0.2228], ["O", "4i", 0.317, 0, 0.5896], ["Se", "4i", 0.1157, 0, 0.6342], ["Se", "4i", 0.3767, 0, 0.9844]]}}, "values": {"formation_energy_eV_per_atom": -2.944, "energy_above_hull_meV_per_atom": 0, "cohesive_energy_eV_per_atom": 6.22, "band_gap_eV": 0.64, "gap_is_direct": false, "least_direct_gap_eV": 0.74, "density_g_per_cm3": 5.24, "volume_Å3_per_atom": 19.11, "magnetic_order": "none", "dimensions_of_bonding": 3, "is_polar": false, "nearest_neighbours_Å": {"Ti–O": 1.9, "Y–O": 2.22, "Ti–Se": 2.63, "Y–Se": 3.02}, "neighbours": {"Y1": "4 O (2 at 2.22, 1 at 2.25 and 1 at 2.38 Å) and 4 Se (2 at 3.02 and 2 at 3.25 Å) [1 more Se at 3.99 Å]", "Y2": "3 O (1 at 2.22 and 2 at 2.27 Å), 5 Se (2 at 3.04, 1 at 3.06 and 2 at 3.17 Å), 2 Ti at 3.55 Å and 6 Y at 3.62 to 3.78 Å [YO₃Se₅ square antiprism; 1 more Se at 3.98 Å]", "Ti": "2 O at 1.90 Å (180° apart) and 4 Se at 2.63 Å [TiO₂Se₄ octahedron]", "O1": "1 Ti at 1.90 Å and 3 Y (2 at 2.27 and 1 at 2.38 Å)", "O2": "4 Y (3 at 2.22 and 1 at 2.25 Å)", "Se1": "6 Y (2 at 3.02, 2 at 3.04 and 2 at 3.17 Å)", "Se2": "2 Ti at 2.63 Å (90° apart) and 3 Y (1 at 3.06 and 2 at 3.25 Å)"}, "shortest_distances_of_other_pairs_Å": {"Y–Ti": 3.45, "Y–Y": 3.53, "Ti–Ti": 3.72}, "lowest_mixture_of_other_formulas": [{"formula": "Y2Ti2O5Se2", "space_group": "I4/mmm", "share_of_atoms": 0.423, "formation_energy_eV_per_atom": -3.107, "structure_is_from": "Alexandria"}, {"formula": "Y2Se3", "space_group": "Fddd", "share_of_atoms": 0.288, "formation_energy_eV_per_atom": -2.198, "structure_is_from": "the Materials Project"}, {"formula": "Y2O2Se", "space_group": "P-3m1", "share_of_atoms": 0.288, "formation_energy_eV_per_atom": -3.421, "structure_is_from": "the Materials Project"}], "energy_above_that_mixture_meV_per_atom": -9}, "measured": ["Measured: band gap 0.32 eV (polycrystal, transport gap)."], "notes_on_the_results": {"notes": ["A learned potential took the relaxation's first steps, and DFT finished it. Its relaxation looked for no distortion of lower symmetry, except any that an order of spins or orbitals brings. A separate calculation of its harmonic phonons, in the same method, gave an imaginary mode. That may mean that the crystal would distort at 0 K. These values are for the structure as given.", "With a gap as narrow as this crystal's, r²SCAN can put the wrong valley lowest, as it does in Ge.", "Through its 4 O and 4 Se, Y1 shares faces with 3 Y and 1 Ti, edges with 5 Y, and corners with 6 Y and 2 Ti. Through its 3 O and 5 Se, Y2 shares faces with 4 Y, edges with 5 Y and 2 Ti, and corners with 6 Y. Through its 2 O and 4 Se, Ti shares faces with 2 Y, edges with 4 Y and 2 Ti, and corners with 4 Y.", "The formation energy is relative to hcp Y (ferromagnetic in r²SCAN, unlike the real metal; the moments lower that metal by about 40 meV per Y atom), ω-Ti (lower in r²SCAN than its usual form), O₂ molecules and trigonal Se.", "The relaxed crystal is itself among the listed phases, one built by analogy with a form of Gd₄TiO₄Se₄.", "No moments survive from a start with parallel spins.", "The band gap is indirect, from the zone-boundary point k = (1, 0, −0.5) to Γ. The least direct gap lies at a point near k = (1.2, 0, −0.28). Here k is in the reciprocal axes of the conventional cell.", "At its size, the gap in r²SCAN is typically 20 to 40% too narrow, by our tests, and can be under half the real one."]}, "run_times": {"relaxation_and_ground_state": ["The learned potential PET-MAD, first guess at the structure, which DFT may not use (13 atoms): 8 s on 4 vCPUs (Intel Xeon).", "r²SCAN single point, 2 runs (13 atoms): 19 s (48 k-points, spin-polarised) and 22 s (160 k-points) on 4 vCPUs (AMD EPYC).", "r²SCAN single point (13 atoms, 192 k-points): 9 s on 16 vCPUs (AMD EPYC).", "r²SCAN relaxation (13 atoms, 81 k-points, 6 steps): 10 s on 16 vCPUs (AMD EPYC).", "r²SCAN single point with band energies, 2 runs (13 atoms, 108 k-points): 8 s (bands at 40 k-points) and 13 s (bands at 156 k-points) on 16 vCPUs (AMD EPYC).", "Together these used 14 vCPU-minutes."]}}